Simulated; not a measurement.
{"formula": "MnRhSe2", "space_group": "Pmm2", "property": "altermagnetism and spin splitting", "method": {"name": "r²SCAN+rVV10", "program": "dft", "known_error": "Its classing of a given order agreed with a second analysis for all 137 antiferromagnets in our tests, so it is as sure as the calculated order and structure."}, "notes": ["In the calculated order, spins are opposed in all of the Mn–Mn pairs at 3.80 Å and in none at 3.96 Å. The real crystal's pattern can be another.", "The remaining notes are on the crystal's structure and ground state.", "Without a U, r²SCAN+rVV10 can turn an insulating sulfide or selenide with moments into a metal, as r²SCAN did GaV₄S₈ in our tests, though most such metals had no gap in HSE06 either.", "r²SCAN+rVV10 can give a metal moments that are too large, or that the real one lacks, and can choose the wrong order."], "structure": {"cell": {"a": 3.805, "b": 3.963, "c": 5.451}, "sites": [["Mn", "1a", 0, 0, 0], ["Rh", "1d", 0.5, 0.5, 0.0181], ["Se", "1b", 0, 0.5, 0.7356], ["Se", "1c", 0.5, 0, 0.2898]], "relaxed_in": "r²SCAN+rVV10", "starting_structure": "a calculated one from the Alexandria database"}, "values": {"is_altermagnet": false, "largest_spin_moment_within_a_sphere_μB": 3.51}, "ground_state": {"method": "r²SCAN+rVV10", "program": "dft", "energy_above_hull_meV_per_atom": 244, "magnetic_order": "antiferromagnetic"}, "notes_on_the_results": {"notes": ["It isn't an altermagnet, since a translation takes one spin's atoms to the other's, which makes the two spins' bands the same at every k-point. None of the orders that were searched is one.", "The remaining notes are on the crystal's structure and ground state.", "The crystal's relaxation began in space group Pm with 4 atoms in the primitive cell, and ended within 0.03 Å of the higher symmetry of space group Pmm2."]}}